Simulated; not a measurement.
{"formula": "TlAgTeO3", "space_group": "Iba2", "property": "core-level shift in X-ray photoemission", "of": {"line": "O 1s", "reference": "IrO₂, in space group 136"}, "method": {"name": "r²SCAN without spin–orbit coupling, with a core electron taken out of one atom in a supercell of 72 atoms, and the valence electrons relaxed (ΔSCF). Our own script subtracts the reference crystal's result", "program": "VASP 6.6.1, with our DFT code and pydefect 0.10.1 for a charged supercell's images", "known_error": "In our tests on 16 lines of oxides with a gap, 11 shifts were 0.4 to 1.5 eV above the measured ones, by 1.1 on average, and the others, which were Ti's and those of the narrow-gap Bi₂O₂Se, were up to 0.8 below them."}, "notes": ["The hole leaves the supercell charged. The screening part includes a correction of +0.36 eV for its periodic images, with the electrons' permittivity of 5.3 to 5.5 that our DFT code gives in r²SCAN.", "Counted from the valence band's top, as the known error's measurements of such crystals are too, a shift tells as much of that top as of the atom's charge. Counted from the Fermi level, as most spectra are, the line would lie higher by up to that top's real distance from the conduction band. The top is r²SCAN's, whose error differs between kinds of state, so a small shift between two crystals with unlike tops may be the functional's.", "The sites of O are numbered as the structure lists them, and a value without a site is the mean over its atoms.", "A positive shift is a higher binding energy than the reference's. The initial-state part is from the level's depth in the ground state, and the screening part is positive where the hole is screened less well than in the reference. Satellites, vibrations and surfaces are left out.", "The level's depth is from the crystal's own cell, and the screening part from two runs of the supercell with the same settings, with the hole and without. There the hole's atom is a species of its own, and the others may have softer PAW files.", "The reference was calculated at its measured structure.", "The remaining notes are on the crystal's structure and ground state.", "r²SCAN+rVV10 puts Cu's and Ag's filled d levels too high, so such a compound's gap is typically 0.8 to 1.5 eV too narrow, and can close.", "With spin–orbit coupling a gap in r²SCAN+rVV10 is usually too narrow, so it needn't be nearer the real one than the gap without."], "caution": "The crystal's structure or ground state is in some doubt; see the notes after the results.", "values": {"binding_energy_from_the_valence_band_top_eV": 528.66, "binding_energy_shift_eV": -1.34, "initial_state_part_eV": -2.27, "screening_part_eV": 0.93, "binding_energy_from_the_valence_band_top_by_site_eV": {"O1": 528.66, "O2": 528.57, "O3": 528.74}, "binding_energy_shift_by_site_eV": {"O1": -1.34, "O2": -1.43, "O3": -1.26}, "initial_state_part_by_site_eV": {"O1": -2.23, "O2": -2.37, "O3": -2.2}, "screening_part_by_site_eV": {"O1": 0.9, "O2": 0.94, "O3": 0.94}, "counted_from": "the valence band's top", "reference_counted_from": "the Fermi level"}, "structure": {"cell": {"a": 11.119, "b": 14.885, "c": 5.036}, "sites": [["Tl", "8c", 0.1172, 0.0915, 0], ["Ag", "8c", 0.1138, 0.2385, 0.4719], ["Te", "8c", 0.133, 0.3961, 0.9539], ["O", "8c", 0.1082, 0.2721, -0.0046], ["O", "8c", 0.1532, 0.3941, 0.5825], ["O", "8c", 0.2019, 0.0995, 0.536]], "relaxed_in": "r²SCAN+rVV10", "starting_structure": "a calculated one from the Materials Project"}, "ground_state": {"method": "r²SCAN+rVV10", "program": "our DFT code", "energy_above_hull_meV_per_atom": 50, "magnetic_order": "none"}, "notes_on_the_results": {"notes": ["The remaining notes are on the crystal's structure and ground state.", "The ground state's band edges weren't searched for again with spin–orbit coupling, so its gap with that may be too wide."]}, "run_times": {"this_property": ["Our DFT code, r²SCAN DFPT permittivity and Born charges with their ground state (24 atoms, 48 k-points, further k-points of its own for the field's response): 47 s on 16 vCPUs (AMD EPYC).", "pydefect, image-charge correction: 2 s on 4 vCPUs (AMD EPYC).", "Its runs, timed or not, include those on its reference."]}}